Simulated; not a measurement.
{"formula": "Ni5SiSb", "space_group": "P4/mmm", "property": "relaxed structure and formation energy", "method": {"name": "r²SCAN", "program": "dft", "known_error": "On alloys and other crystals with few anions or none in our tests, it missed measured formation enthalpies by 0.05 eV per atom and volumes by 1.5% on average. Its competing phases and elements may have used any of our builds. Put on one zero, their energies agreed within 0.13 meV per atom in nine of ten, but about one magnetic run in fifty ended in another state."}, "notes": ["A learned potential took the relaxation's first steps, and DFT finished it. No distortion of lower symmetry was looked for, except any that an order of spins or orbitals brings, so the crystal may be unstable against one.", "The values with spin–orbit coupling rest on a further run, with no atom moved. All the others leave it out.", "The hull is built from a list of measured and predicted phases of these elements, in the same method. Most of those were relaxed by a learned potential and then loosely by DFT, which in a few left the potential's cell as it was.", "In our tests the cohesive energies of 22 transition metals missed by 0.4 eV per atom on average, and a compound carries its elements' errors in proportion.", "The states at the Fermi level are averaged over about 0.1 eV.", "A label such as Ni1 counts that element's sites, in the structure's order.", "The formation energy is relative to ferromagnetic fcc Ni, diamond Si and rhombohedral Sb."], "structure": {"cell": {"a": 3.575, "c": 6.884}, "sites": [["Ni", "1a", 0, 0, 0], ["Ni", "4i", 0, 0.5, 0.2354], ["Si", "1c", 0.5, 0.5, 0], ["Sb", "1b", 0, 0, 0.5]], "relaxed_in": "r²SCAN", "before_relaxation": {"source": "a calculated one from the Open Quantum Materials Database", "space_group": "P4/mmm", "cell": {"a": 3.629, "c": 6.807}, "sites": [["Ni", "1a", 0, 0, 0], ["Ni", "4i", 0, 0.5, 0.2355], ["Si", "1c", 0.5, 0.5, 0], ["Sb", "1b", 0, 0, 0.5]]}}, "values": {"formation_energy_eV_per_atom": -0.266, "energy_above_hull_meV_per_atom": 57, "cohesive_energy_eV_per_atom": 4.62, "band_gap_eV": 0.0, "states_at_fermi_level_per_eV_per_atom": 0.55, "unenhanced_sommerfeld_coefficient_mJ_per_K2_per_mol_of_atoms": 1.29, "density_g_per_cm3": 8.37, "volume_Å3_per_atom": 12.57, "magnetic_order": "none", "formation_energy_with_spin_orbit_eV_per_atom": -0.264, "band_gap_with_spin_orbit_eV": 0.0, "states_at_fermi_level_with_spin_orbit_per_eV_per_atom": 0.55, "dimensions_of_bonding": 3, "is_polar": false, "nearest_neighbours_Å": {"Ni–Ni": 2.41, "Ni–Si": 2.41, "Ni–Sb": 2.55}, "neighbours": {"Ni1": "8 Ni at 2.41 Å and 4 Si at 2.53 Å [cuboctahedron]", "Ni2": "6 Ni (2 at 2.41 and 4 at 2.53 Å), 2 Si at 2.41 Å and 2 Sb at 2.55 Å", "Si": "12 Ni (8 at 2.41 and 4 at 2.53 Å) [cuboctahedron]", "Sb": "8 Ni at 2.55 Å"}, "shortest_distances_of_other_pairs_Å": {"Si–Si": 3.58, "Sb–Sb": 3.58}, "lowest_mixture_of_other_formulas": [{"formula": "Ni3Si", "space_group": "Pm-3m", "share_of_atoms": 0.571, "formation_energy_eV_per_atom": -0.437, "structure_is_from": "the Materials Project"}, {"formula": "NiSb", "space_group": "P6_3/mmc", "share_of_atoms": 0.286, "formation_energy_eV_per_atom": -0.255, "structure_is_from": "the Materials Project"}, {"formula": "Ni", "share_of_atoms": 0.143}], "energy_above_that_mixture_meV_per_atom": 57}, "notes_on_the_results": {"notes": ["Another structure of this formula, one built by analogy in space group P4/mmm too, lies 4 meV per atom above the crystal, which counts as a tie, and its volume is about 2% smaller.", "No lower state came from starting with parallel or opposed spins."]}, "run_times": {"relaxation_and_ground_state": ["The learned potential PET-OMat, first guess at the structure, which DFT may not use (7 atoms): 13 s on 4 vCPUs (Intel Xeon).", "r²SCAN single point, 12 runs: from 7 s (7 atoms, 400 k-points, light settings) to 34 s (14 atoms, 196 k-points, spin-polarised, light settings) on 4 vCPUs (Intel Xeon), summing to 3.3 min.", "r²SCAN single point (14 atoms, 250 k-points, spin-polarised, light settings): 6 s on 16 vCPUs (AMD EPYC).", "r²SCAN relaxation (7 atoms, 432 k-points, 5 steps): 16 s on 4 vCPUs (Intel Xeon).", "r²SCAN relaxation (7 atoms, 980 k-points, 7 steps): 10 s on 16 vCPUs (Intel Xeon).", "r²SCAN single point with band energies (7 atoms, 486 k-points, bands at 233 k-points): 34 s on 4 vCPUs (Intel Xeon).", "r²SCAN single point with density of states (7 atoms, 216 k-points, 1,728-point k-mesh for the density of states): 15 s on 4 vCPUs (Intel Xeon).", "r²SCAN+SOC single point with density of states (7 atoms, 216 k-points, 1,728-point k-mesh for the density of states): 16 s on 16 vCPUs (Intel Xeon).", "Together these used 27 vCPU-minutes."]}}